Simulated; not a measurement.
{"formula": "ReSi", "space_group": "P2_13", "property": "relaxed structure and ground state", "method": {"name": "vdW-DF2", "program": "VASP 6.6.1", "in_general": "The crystal is relaxed with density functional theory in VASP, a plane-wave PAW code, using vdW-DF2, a nonlocal van der Waals functional, with spin. DFT starts from a learned potential's guess (PET-MAD or PET-OMat) where that lies near the starting structure, and from the starting structure too where the guess goes far. A few collinear magnetic orders are tried wherever a moment survives, and the relaxation keeps the starting symmetry unless such an order lowers it. All this is at 0 K, for perfectly ordered crystals, without zero-point energy, spin–orbit coupling or a Hubbard U. VASP gives the energies, forces and stresses, and our own optimiser moves the atoms and the cell, with the stress corrected for the finite cutoff."}, "structure": {"cell": {"a": 4.908}, "sites": [["Re", "4a", 0.121, 0.121, 0.121], ["Si", "4a", 0.4076, 0.4076, 0.4076]], "relaxed_in": "vdW-DF2", "starting_structure": "a measured one from the Crystallography Open Database", "before_relaxation": {"space_group": "P2_13", "cell": {"a": 4.775}, "sites": [["Re", "4a", 0.11, 0.11, 0.11], ["Si", "4a", 0.41, 0.41, 0.41]]}}, "values": {"volume_Å3_per_atom": 14.78, "density_g_per_cm3": 12.04, "formation_energy_eV_per_atom": 0.031, "band_gap_eV": 0.0, "magnetic_order": "none"}, "measured": ["Measured at an unlisted temperature: a = 4.775 Å (McNees and Searcy, Journal of the American Chemical Society 77, 5290, 1955; COD 4124670). The relaxed volume is 8.6% larger. In the measured cell, the relaxed fractional coordinates put every atom within 0.10 Å of its measured place."], "notes_on_the_results": {"notes": ["Relaxed ReSi: space group P2_13, 8 atoms in the primitive cell, 14.78 Å³ per atom, 12.04 g/cm³", "Neighbours: Re has 7 Si (1 at 2.44, 3 at 2.54 and 3 at 2.80 Å) and 6 Re at 3.01 Å. Si has 7 Re (1 at 2.44, 3 at 2.54 and 3 at 2.80 Å). The shortest Si–Si distance is 3.04 Å.", "Formation energy: 0.031 eV per atom, from hcp Re (space group P6_3/mmc) and Si (space group Fd-3m).", "Magnetism: no moments. No lower state came from starting with parallel spins.", "Band gap (vdW-DF2): none, so it is a metal. The density of states at the Fermi level, averaged over about 0.1 eV, is 0.72 per eV per atom."]}, "run_times": {"this_calculation": ["VASP, vdW-DF2 single point, 4 runs (8 atoms): from 21 s (54 k-points, spin-polarised, light settings) to 57 s (432 k-points) on 16 vCPUs, summing to 2.5 min.", "The learned potential PET-OMat, finite-difference Hessian to precondition DFT's relaxation (8 atoms): 13 s on 4 vCPUs (Intel Xeon).", "VASP, vdW-DF2 relaxation (8 atoms, 250 k-points, 4 steps): 94 s on 16 vCPUs (AMD EPYC).", "VASP, vdW-DF2 single point with band energies (8 atoms, 432 k-points, bands at 69 k-points): 70 s on 16 vCPUs (AMD EPYC).", "Together these used 85 vCPU-minutes."]}}